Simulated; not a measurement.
{"formula": "CdS", "space_group": "Fm-3m", "property": "shifts of the vibrations at Γ with pressure", "method": {"name": "harmonic modes at Γ, from force constants by perturbation theory in r²SCAN, in cells with 2% less and more volume, with the shape and atoms relaxed", "program": "The DFT code, with our own scripts for the modes and their slopes", "known_error": "In our tests on 14 insulators without moments, half of 62 measured slopes, all under 10 cm⁻¹ per GPa, were met within 0.4, and nine in ten within 1.1."}, "notes": ["A Grüneisen parameter is −d ln ν/d ln V, and a slope is that times the frequency over the bulk modulus, both at zero pressure and 0 K.", "In our tests, two codes' Grüneisen parameters differed by up to 0.15 for lines above 170 cm⁻¹, and mostly by up to 0.4 for those from 90 to 150, and none under 90 was compared. For a line near 90 cm⁻¹ that pressure softens fast, they were −5.9 and −4.4.", "Polar modes are taken at their transverse frequencies.", "The remaining notes are on the crystal's structure and ground state.", "A real form can lie above another if it is made at high pressure or temperature. DFT can also misrank two forms, as r²SCAN puts rutile above anatase, and hcp Co above bcc."], "caution": "The crystal's structure or ground state is in some doubt; see the notes after the results.", "structure": {"cell": {"a": 5.453}, "sites": [["Cd", "4a", 0, 0, 0], ["S", "4b", 0.5, 0.5, 0.5]], "relaxed_in": "r²SCAN", "starting_structure": "a calculated one from the Materials Project"}, "values": {"highest_mode_slope_cm-1_per_GPa": 7.7, "highest_mode_gruneisen_parameter": 4.6, "least_gruneisen_parameter_of_modes_from_50_cm-1": 4.6, "modes": [{"frequency_cm-1": 138, "symmetry": "T1u", "allowed_in": "infrared", "gruneisen_parameter": 4.6, "slope_cm-1_per_GPa": 7.7, "kinetic_energy_and_motion": "S 78%, Cd 22%"}], "bulk_modulus_GPa": 82}, "measured": ["Measured on CdS (P63mc): bulk modulus 64.3 GPa.", "Measured on CdS (P63mc): bulk modulus 60.7 GPa.", "Measured on CdS (P63mc): bulk modulus 62 GPa."], "ground_state": {"method": "r²SCAN", "program": "dft", "energy_above_hull_meV_per_atom": 80, "magnetic_order": "none"}, "notes_on_the_results": {"notes": ["A separate calculation of its harmonic spectrum, by frozen waves, found no imaginary mode at its own wavevectors.", "The remaining notes are on the crystal's structure and ground state.", "The crystal lies 80 meV per atom above another structure of this formula, a measured one (COD 1011054) in space group P6_3mc.", "At its size, the gap in r²SCAN is typically 20 to 40% too narrow, by our tests, and can be under half the real one."]}, "run_times": {"this_property": ["r²SCAN relaxation in a fixed cell, 3 runs (2 atoms, 1,024 k-points, 1 step): 5 to 6 s each on 4 vCPUs (AMD EPYC), summing to 16 s.", "r²SCAN DFPT Γ-point phonons with their ground state, 3 runs (2 atoms, 7×7×7 k-mesh): 8 to 9 s each on 4 vCPUs (AMD EPYC), summing to 25 s.", "Together these used 2.7 vCPU-minutes."]}}